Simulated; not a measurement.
{"formula": "Ag2HfF7", "space_group": "C2/c", "property": "magnetic ground state among collinear orders", "method": {"name": "r²SCAN", "program": "dft", "known_error": "On insulators without a U in our tests, it told rightly whether a magnet has a net moment or is an antiferromagnet in 124 of 135, missed measured ordered moments by 0.4 μB on average, and gave an order to 9 of 22 that really have none. Its competing phases and elements may have used one too. Put on one zero, their energies agreed within 0.13 meV per atom in nine of ten, but about one magnetic run in fifty ended in another state."}, "notes": ["The moments are spins alone, and a site's is that within a sphere whose radius is about 0.4 of its atom's shortest bond.", "A label such as F1 counts that element's sites, in the structure's order.", "The values with spin–orbit coupling rest on a further run, with no atom moved and the spins started along c. All the others leave it out."], "caution": "Some of these results are doubtful; see the notes after them.", "structure": {"cell": {"a": 11.885, "b": 6.285, "c": 7.378, "beta": 120.18}, "sites": [["Ag", "8f", 0.1643, -0.0049, 0.2274], ["Hf", "4e", 0, 0.5054, 0.25], ["F", "4e", 0, 0.884, 0.25], ["F", "8f", 0.0753, 0.3588, 0.054], ["F", "8f", 0.1214, 0.2628, 0.4203], ["F", "8f", 0.1837, 0.3696, 0.8267]], "relaxed_in": "r²SCAN", "starting_structure": "a calculated one from the Alexandria database"}, "values": {"magnetic_order": "ferromagnetic", "kind_of_order_is_decided_in_this_method": false, "net_moment_μB_per_formula_unit": 1.0, "magnetisation_T": 0.098, "site_moments_μB": {"Ag": 0.32, "F1": 0.15, "F4": 0.05}, "with_spin_orbit": {"sizes_of_spin_moments_μB": {"Ag": 0.31, "F": {"from": 0.01, "to": 0.15}}, "net_spin_moment_μB_per_formula_unit": 0.98}, "without_it_on_the_same_k_points": {"sizes_of_spin_moments_μB": {"Ag": 0.32, "F": {"from": 0.01, "to": 0.15}}, "net_spin_moment_μB_per_formula_unit": 1.0}, "list_of_orders": [{"order": "spins opposed in all of the Ag–Ag pairs at 3.65 Å, none at 3.67 Å, none at 4.08 Å and all at 4.65 Å", "energy_meV_per_magnetic_atom": -0.1}, {"order": "parallel spins", "energy_meV_per_magnetic_atom": 0}, {"order": "spins opposed in half of the Ag–Ag pairs at 3.65 Å, half at 3.67 Å, none at 4.08 Å and all at 4.65 Å", "energy_meV_per_magnetic_atom": 0.3}, {"order": "spins opposed in none of the Ag–Ag pairs at 3.65 Å, half at 3.67 Å, none at 4.08 Å and half at 4.65 Å", "energy_meV_per_magnetic_atom": 0.5}, {"order": "spins opposed in all of the Ag–Ag pairs at 3.65 Å, all at 3.67 Å, all at 4.08 Å and all at 4.65 Å", "energy_meV_per_magnetic_atom": 72}]}, "ground_state": {"method": "r²SCAN", "program": "dft", "energy_above_hull_meV_per_atom": 18}, "notes_on_the_results": {"notes": ["By their coarse meshes of k-points, the list's energies can be several meV off.", "The crystal's relaxation moved far from the starting structure.", "The magnetic order is undecided, since the lowest states are too close to rank with confidence. One of them has opposed spins and no net moment, and the values are for another. The pairs that F bridges at over 140° are Ag–F–Ag at 4.08 Å (142°).", "No state is clearly lower than this one, of those found from 19 collinear starts. The list's distances and energies, per Ag, are from rougher runs with fewer k-points, on the structure relaxed from parallel spins. With the full k-points, and relaxed only where that promised a gain, the best other state lies 0.1 meV per Ag lower. That is so slight that parallel spins are shown by convention. The gap depends on the order: in r²SCAN and on the same k-points, another state, with opposed spins and no net moment, has a gap that is 0.12 eV wider. In the rougher runs, an opposed order at +0.9 meV per Ag has a gap in r²SCAN that is 0.19 eV wider than parallel spins'. The list leaves out further states, from +0.8 up. In the list, the state at +72 is a metal.", "Without a U, the gap in r²SCAN of a compound with moments on an open d shell can be several times too narrow."]}}